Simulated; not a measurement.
{"material": "amorphous La₆₆Hf₁₇Zr₁₇ oxide", "family": "amorphous high-κ oxides", "design": {"base": "La", "second": "Zr", "second_percent": 17, "third": "Hf", "third_percent": 17, "fourth": null, "fourth_percent": 0, "nitrogen": 0}, "nominal_atomic_percent": {"Hf": 6.37, "La": 24.72, "O": 62.55, "Zr": 6.37}, "method": "One cell of this glass, which learned potentials quenched from the melt and DFT then relaxed. One cell's values scatter about the glass's. Springs kept the hot anions from pairing. So fast a quench leaves more disorder than a real glass has, and the composition may really crystallise or unmix. VASP then calculated the cells in r²SCAN+rVV10 at one k-point, without spin. A cell counts as relaxed if no force is over 0.15 eV/Å. A learned potential proposes how the ions follow a strain or a field, and directions in which it slides are pinned. That can leave one cell's modulus a fifth too high. The moduli are Voigt's averages, an upper bound. Neighbours are counted within 1.32 times the cation's usual distance to its three nearest anions, and their means are over the cations. The mean bond length averages each kind of bond's median. The formation energy is from the elements' crystals and molecules, whose runs had their own cutoff and k-meshes, with no correction. The electrons' responses are plain r²SCAN's. The spectrum is of independent electrons on a finer mesh, with the empty bands raised by HSE06's shift. Tauc's line is fitted where α is 30,000 to 200,000 per cm, and no gap is given where it ends well below the cells' lowest transitions. The index is at 633 nm, from ε∞ in a finite field, with that spectrum's dispersion.", "check_against_measurements": {"summary": "Against measurements on dense films and bulk glasses of oxides and oxynitrides, this method's mean error, and its root-mean-square error in a change, were: density 1% low and 5% (45 cases); Young's modulus 18% low and 21% (29 cases); index 1% high and 3% (34 cases); dielectric constant κ 3% low and 37% (76 cases); Tauc gap 13% low and 23% (31 cases, and 1 with no value). Over amorphous materials of all sorts, they were 1% high and 2% for 50 bond lengths, and 1% high and 13% for 53 coordination numbers. No formation energy or thermal conductivity was compared.", "properties": {"density": {"bar": "met", "least_change_taken_as_resolved": "12%"}, "Young's modulus": {"bar": "missed, with an error in a change of 21% (23% among films), against a bar of 11% and 64% for predicting no change", "least_change_taken_as_resolved": "26%"}, "refractive index": {"bar": "missed, with an error in a change of 4.1% among films, against a bar of 3.5% and 19% for predicting no change", "least_change_taken_as_resolved": "7%"}, "dielectric constant κ": {"bar": "missed, with an error in a change of 37% (45% among films), against a bar of 15% and 90% for predicting no change", "least_change_taken_as_resolved": "57%"}, "Tauc gap": {"bar": "missed, with an error in a change of 23%, against a bar of 9% and 39% for predicting no change", "least_change_taken_as_resolved": "26%"}, "mean bond length": {"bar": "missed, with an error in a change of 2.7% among films, against a bar of 2% and 22% for predicting no change", "least_change_taken_as_resolved": "4%"}, "mean coordination number": {"bar": "missed, with an error in a change of 13% (15% among films), against a bar of 10% and 69% for predicting no change", "least_change_taken_as_resolved": "17%"}}}, "known_limit": "In the comparison with measurements, five of nine films with much La or Zr had a calculated κ of 1.6 to 1.8 times the measured one, though two of LaLuO₃ had a third too little. So a rise in κ that comes from adding either may not be real.", "atoms_in_the_cell": {"Hf": 6, "La": 24, "O": 60, "Zr": 6}, "density_g_per_cm3": 6.571, "youngs_modulus_gpa": 87.021, "mean_coordination": 6.611, "mean_bond_length_angstrom": 2.368, "formation_energy_ev_per_atom": -3.716, "static_dielectric_constant": 24.602, "refractive_index": 2.082, "tauc_gap_ev": 5.238, "bulk_modulus_gpa": 83.331, "shear_modulus_gpa": 32.815, "electronic_dielectric_constant": 4.202, "hse06_gap_between_levels_at_gamma_ev": 5.13, "failures": [], "structure_from_the_learned_potential": {"cubic_cell_side_angstrom": 11.457, "positions_angstrom": {"Hf": [[9.411, 1.61, 10.35], [4.303, 4.145, 0.028], [2.852, 7.256, 5.522], [0.351, 1.323, 4.707], [10.841, 2.835, 1.524], [6.828, 5.644, 5.842]], "La": [[8.587, 11.049, 2.961], [10.143, 5.761, 11.401], [4.469, 6.859, 8.524], [6.804, 3.889, 8.901], [0.383, 5.042, 3.79], [3.228, 1.899, 2.954], [4.049, 1.423, 9.036], [6.341, 9.187, 6.602], [5.755, 1.135, 5.827], [9.299, 0.389, 7.201], [7.46, 4.168, 1.378], [10.29, 4.292, 7.377], [8.547, 2.987, 4.359], [10.841, 9.517, 10.622], [0.518, 8.889, 3.397], [2.235, 7.284, 0.816], [8.253, 7.466, 3.306], [10.283, 8.065, 6.418], [3.241, 3.757, 6.368], [7.229, 10.468, 9.824], [4.911, 9.403, 3.044], [4.64, 5.336, 3.222], [2.103, 10.331, 7.237], [6.508, 7.629, 0.436]], "O": [[2.944, 2.831, 10.797], [9.776, 9.103, 4.255], [1.342, 11.308, 3.499], [2.695, 10.834, 9.628], [2.703, 7.242, 9.954], [9.562, 11.171, 9.51], [10.629, 2.798, 5.522], [8.076, 5.598, 10.17], [8.421, 2.158, 8.683], [2.991, 7.944, 3.576], [6.729, 6.171, 7.848], [0.488, 4.957, 9.115], [3.903, 8.596, 6.666], [3.119, 5.21, 1.324], [10.975, 2.315, 9.141], [2.225, 2.707, 8.231], [0.359, 4.049, 0.275], [10.013, 6.597, 8.301], [10.456, 1.176, 2.967], [2.32, 6.319, 7.348], [2.503, 5.38, 4.647], [11.048, 1.205, 0.231], [9.797, 4.13, 2.639], [5.186, 0.046, 10.796], [4.65, 2.973, 4.61], [8.007, 4.118, 6.492], [5.711, 5.514, 0.809], [7.851, 0.647, 11.437], [1.176, 8.399, 5.628], [7.1, 4.962, 3.907], [4.224, 8.876, 0.711], [5.23, 2.779, 7.495], [0.032, 11.435, 6.168], [7.395, 1.8, 2.43], [6.004, 2.84, 10.92], [10.627, 5.831, 5.595], [4.754, 0.126, 1.992], [5.862, 7.304, 2.963], [1.491, 9.71, 0.806], [7.297, 9.341, 2.019], [6.139, 10.393, 4.753], [9.229, 3.254, 0.11], [8.239, 0.884, 5.22], [6.86, 11.236, 7.655], [8.741, 8.403, 10.588], [8.501, 8.988, 7.733], [4.926, 3.013, 1.714], [4.837, 6.016, 5.778], [0.224, 7.341, 10.809], [6.225, 8.284, 9.464], [8.383, 6.354, 1.347], [10.498, 10.119, 1.623], [2.069, 2.113, 5.146], [0.241, 6.859, 2.33], [4.667, 4.892, 9.628], [7.739, 7.355, 5.591], [0.98, 2.802, 2.789], [2.364, 0.698, 0.956], [3.931, 0.201, 6.969], [0.415, 8.801, 8.379]], "Zr": [[1.14, 3.218, 9.878], [0.57, 0.023, 1.621], [8.169, 7.266, 8.957], [6.055, 1.285, 0.901], [3.37, 10.654, 0.067], [1.04, 6.937, 8.898]]}}, "structure_relaxed_by_dft": {"cubic_cell_side_angstrom": 11.432, "positions_angstrom": {"Hf": [[9.388, 1.6, 10.328], [4.28, 4.125, 0.01], [2.841, 7.233, 5.505], [0.355, 1.324, 4.691], [10.79, 2.82, 1.519], [6.808, 5.626, 5.834]], "La": [[8.549, 11.018, 2.948], [10.155, 5.768, 11.406], [4.457, 6.849, 8.506], [6.79, 3.895, 8.885], [0.392, 5.041, 3.752], [3.229, 1.897, 2.969], [4.042, 1.424, 9.024], [6.331, 9.172, 6.593], [5.755, 1.138, 5.818], [9.323, 0.447, 7.173], [7.44, 4.188, 1.374], [10.25, 4.276, 7.39], [8.536, 2.981, 4.354], [10.819, 9.505, 10.614], [0.513, 8.891, 3.377], [2.243, 7.261, 0.826], [8.246, 7.438, 3.306], [10.266, 8.053, 6.4], [3.244, 3.75, 6.373], [7.226, 10.449, 9.796], [4.894, 9.37, 3.049], [4.616, 5.316, 3.213], [2.085, 10.312, 7.218], [6.476, 7.627, 0.435]], "O": [[2.919, 2.808, 10.788], [9.751, 9.091, 4.236], [1.36, 11.296, 3.488], [2.681, 10.807, 9.6], [2.702, 7.209, 9.938], [9.548, 11.149, 9.475], [10.571, 2.727, 5.579], [8.085, 5.567, 10.137], [8.396, 2.174, 8.68], [2.983, 7.909, 3.546], [6.718, 6.171, 7.832], [0.463, 4.938, 9.138], [3.905, 8.572, 6.625], [3.099, 5.18, 1.33], [10.931, 2.299, 9.081], [2.206, 2.722, 8.229], [0.361, 4.051, 0.307], [10.002, 6.587, 8.283], [10.423, 1.19, 2.962], [2.301, 6.302, 7.324], [2.502, 5.36, 4.628], [11.059, 1.219, 0.189], [9.778, 4.144, 2.633], [5.172, 0.041, 10.78], [4.653, 2.977, 4.593], [7.974, 4.098, 6.487], [5.681, 5.506, 0.762], [7.846, 0.638, 11.432], [1.169, 8.368, 5.59], [7.09, 4.953, 3.901], [4.219, 8.834, 0.71], [5.222, 2.776, 7.482], [0.042, 11.391, 6.142], [7.392, 1.81, 2.421], [5.938, 2.805, 10.862], [10.618, 5.8, 5.569], [4.753, 0.128, 2.022], [5.85, 7.278, 2.957], [1.499, 9.696, 0.822], [7.264, 9.323, 2.0], [6.135, 10.361, 4.74], [9.203, 3.233, 0.122], [8.212, 0.875, 5.203], [6.844, 11.222, 7.646], [8.731, 8.382, 10.581], [8.493, 8.959, 7.723], [4.928, 3.015, 1.708], [4.822, 5.999, 5.779], [0.237, 7.347, 10.789], [6.216, 8.276, 9.436], [8.357, 6.345, 1.347], [10.484, 10.135, 1.602], [2.054, 2.142, 5.146], [0.207, 6.853, 2.307], [4.628, 4.865, 9.58], [7.733, 7.333, 5.579], [0.966, 2.759, 2.786], [2.387, 0.699, 0.938], [3.92, 0.208, 6.946], [0.433, 8.783, 8.35]], "Zr": [[1.114, 3.181, 9.879], [0.598, 0.049, 1.604], [8.16, 7.254, 8.952], [6.037, 1.287, 0.908], [3.366, 10.607, 0.048], [1.032, 6.91, 8.886]]}}, "run_times": ["melt and quench on the learned potential PET-MAD-S 1.6 (with VASP's single points, to correct its pressure), 6 runs (96 to 104 atoms): 6,926 to 13,780 s each on 4 vCPUs (AMD EPYC).", "r²SCAN+rVV10 relaxation in VASP, 6 runs (96 to 104 atoms): 772 to 5,467 s each on 16 vCPUs (AMD EPYC, Intel Xeon).", "r²SCAN response to a field in VASP, 4 runs (96 to 104 atoms): 3,864 to 5,807 s each on 16 vCPUs (AMD EPYC).", "r²SCAN+rVV10 force constants in VASP, 4 runs (96 to 104 atoms): 1,505 to 2,125 s each on 16 vCPUs (AMD EPYC).", "r²SCAN+rVV10 elastic constants in VASP, 6 runs (96 to 104 atoms): 1,849 to 4,396 s each on 16 vCPUs (AMD EPYC, Intel Xeon).", "HSE06 levels in VASP, 4 runs (96 to 104 atoms): 381 to 630 s each on 16 vCPUs (AMD EPYC, Intel Xeon).", "r²SCAN optical spectrum in VASP, 4 runs (96 to 104 atoms): 928 to 1,881 s each on 16 vCPUs (AMD EPYC, Intel Xeon)."]}